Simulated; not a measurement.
{"series": "Capture at the levels of Ir_C in diamond", "what_changes": "the charge", "about": "These values are gathered from the members' own records, and the series may have further members that aren't given here. A pair of members is compared in the methods that have both. The methods disagree on it if two put it in opposite orders, each by more than any stated margin, and it's otherwise too close to tell if one is within that margin. Signs are counted likewise. A percentage is null where the mean size is within the margin. Agreement between methods doesn't show that they're right.", "quantities": [{"quantity": "the level above the valence band, in eV", "methods_and_checks": ["DFT, in supercells of 120 to 224 sites, with the screened hybrid HSE06, r²SCAN with 1/ε∞ of exact exchange (DD-r²SCAN), the middle-range hybrid HISS and plain r²SCAN. Each has its own band edges and its own curves, along the line between the two charges' minima. A small v is a vacancy. HSE06's levels passed their lab check, missing 55 measured ones, mostly in Si, Ge and GaN, by 0.13 eV on average (10% of the gap), while HISS's and r²SCAN's failed it. HSE06's differences within a host missed by 0.14 eV, nearly their own mean size, its only three in oxides were about 0.4 eV too shallow, and no gate oxide or silicon nitride was checked."], "members": [{"member": "(+1/0)", "HSE06": 3.13, "DD-r²SCAN": 3.27, "HISS": 3.46, "r²SCAN": 2.7}, {"member": "(0/-1)", "HSE06": 4.3, "DD-r²SCAN": 4.52, "HISS": 4.74, "r²SCAN": 3.86}], "agreement": {"margin": 0.03, "all methods": {"on_each_member's_sign": {"agree": 2, "disagree": 0}, "on_each_pair's_order": {"agree": 1, "disagree": 0}}, "DD-r²SCAN against HSE06": {"on_each_member's_sign": {"agree": 2, "disagree": 0}, "on_each_pair's_order": {"agree": 1, "disagree": 0}, "mean_difference": 0.18, "mean_absolute_difference_as_percent_of_the_mean_size": 4.8, "mean_absolute_difference_in_changes_between_members_as_percent_of_their_mean_size": 6.8}, "HISS against HSE06": {"on_each_member's_sign": {"agree": 2, "disagree": 0}, "on_each_pair's_order": {"agree": 1, "disagree": 0}, "mean_difference": 0.385, "mean_absolute_difference_as_percent_of_the_mean_size": 10.4, "mean_absolute_difference_in_changes_between_members_as_percent_of_their_mean_size": 9.4}, "r²SCAN against HSE06": {"on_each_member's_sign": {"agree": 2, "disagree": 0}, "on_each_pair's_order": {"agree": 1, "disagree": 0}, "mean_difference": -0.435, "mean_absolute_difference_as_percent_of_the_mean_size": 11.7, "mean_absolute_difference_in_changes_between_members_as_percent_of_their_mean_size": 0.9}}}, {"quantity": "the mean of the two charges' relaxation energies, in eV", "methods_and_checks": ["DFT, in supercells of 120 to 224 sites, with the screened hybrid HSE06, r²SCAN with 1/ε∞ of exact exchange (DD-r²SCAN), the middle-range hybrid HISS and plain r²SCAN. Each has its own band edges and its own curves, along the line between the two charges' minima. A small v is a vacancy. These missed their lab check: 20 in HSE06, mostly in GaN, were too large by 0.17 eV on average (53% of their mean), as an offset and not a factor, though changes within a host were good to 28%."], "members": [{"member": "(+1/0)", "HSE06": 0.3, "DD-r²SCAN": 0.31, "HISS": 0.33, "r²SCAN": 0.28}, {"member": "(0/-1)", "HSE06": 0.24, "DD-r²SCAN": 0.24, "HISS": 0.26, "r²SCAN": 0.22}], "agreement": {"margin": 0.03, "all methods": {"on_each_member's_sign": {"agree": 2, "disagree": 0}, "on_each_pair's_order": {"agree": 1, "disagree": 0}}, "DD-r²SCAN against HSE06": {"on_each_member's_sign": {"agree": 2, "disagree": 0}, "on_each_pair's_order": {"agree": 1, "disagree": 0}, "mean_difference": 0.005, "mean_absolute_difference_as_percent_of_the_mean_size": 1.9, "mean_absolute_difference_in_changes_between_members_as_percent_of_their_mean_size": 16.7}, "HISS against HSE06": {"on_each_member's_sign": {"agree": 2, "disagree": 0}, "on_each_pair's_order": {"agree": 1, "disagree": 0}, "mean_difference": 0.025, "mean_absolute_difference_as_percent_of_the_mean_size": 9.3, "mean_absolute_difference_in_changes_between_members_as_percent_of_their_mean_size": 16.7}, "r²SCAN against HSE06": {"on_each_member's_sign": {"agree": 2, "disagree": 0}, "on_each_pair's_order": {"agree": 1, "disagree": 0}, "mean_difference": -0.02, "mean_absolute_difference_as_percent_of_the_mean_size": 7.4, "mean_absolute_difference_in_changes_between_members_as_percent_of_their_mean_size": 0.0}}}]}